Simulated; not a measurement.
{"formula": "BiAuCl6", "space_group": "P-1", "property": "surface energy and band edges", "of": {"face": "(0 0 1)", "terminations": ["Cl, with 2 Cl at 0.18 Å and Au at 0.37 Å beneath it as cut", "Cl, with Bi at 1.34 Å beneath it as cut"]}, "method": {"name": "r²SCAN+rVV10 on a slab", "program": "dft"}, "notes": ["The cut parts a slightly buckled plane of atoms, and a face that ends in the whole plane can have very different values.", "The slab's two sides differ, so its energy and stress are their means, and any pair of numbers is in the order of the terminations.", "The slab is bare and stoichiometric. A learned potential (PET-OMat) chose its cut.", "The values leave out spin–orbit coupling.", "The remaining notes are on the crystal's structure and ground state.", "In our tests on compounds of Rh, Ir, Pd, Pt or Au with oxygen or a halogen, the gap in r²SCAN+rVV10 was typically 30 to 50% narrower than HSE06's, which may itself be too wide."], "caution": "Some of these results are doubtful; see the notes after them.", "values": {"mean_surface_energy_J_per_m2": null, "ionisation_energy_eV": null, "electron_affinity_eV": null}, "structure": {"cell": {"a": 6.869, "b": 10.105, "c": 13.688, "alpha": 105.51, "beta": 94.56, "gamma": 109.81}, "sites": [["Bi", "2i", 0.0259, 0.6866, 0.1297], ["Bi", "2i", 0.4069, 0.0737, 0.3791], ["Au", "1a", 0, 0, 0], ["Au", "1h", 0.5, 0.5, 0.5], ["Au", "2i", 0.2987, 0.6358, 0.7672], ["Cl", "2i", 0.0114, 0.942, 0.2754], ["Cl", "2i", 0.0472, 0.4661, 0.2176], ["Cl", "2i", 0.2249, 0.2857, 0.4896], ["Cl", "2i", 0.2427, 0.9522, 0.5146], ["Cl", "2i", 0.246, 0.9024, 0.0342], ["Cl", "2i", 0.2575, 0.1995, 0.9767], ["Cl", "2i", 0.2503, 0.8445, 0.7537], ["Cl", "2i", 0.2688, 0.5657, 0.0206], ["Cl", "2i", 0.2714, 0.6209, 0.4983], ["Cl", "2i", 0.342, 0.4218, 0.7739], ["Cl", "2i", 0.3564, 0.2619, 0.2473], ["Cl", "2i", 0.4086, 0.8145, 0.261]], "relaxed_in": "r²SCAN+rVV10", "starting_structure": "a measured one from the Crystallography Open Database", "slab": {"atoms": 64, "thickness_A": 25.9, "surface_cell": {"a": 6.87, "b": 10.11, "gamma": 109.8}}}, "ground_state": {"method": "r²SCAN+rVV10", "program": "dft", "energy_above_hull_meV_per_atom": 0, "magnetic_order": "none"}, "notes_on_the_results": {"notes": ["As cut, the slab has an electric field inside, from a polar cut or from charge that passes between its sides, and it wasn't relaxed. Another termination of this face needn't have one. Such a field tilts a slab's levels, and makes its energy depend on its thickness. So its figures are unreliable, and none is given as a value.", "The cut breaks 4.6 Bi–Cl (2.69 to 3.03 Å) bonds per nm², besides 1.5 Bi–Cl (3.11 Å) contacts, for the two new faces together."], "on_the_method": {"known_error": "None applies, since it gives no value."}}, "run_times": {"this_property": ["The learned potential PET-OMat, first guess at the structure, which DFT may not use (32 atoms): 12 s on 4 vCPUs (Intel Xeon).", "The learned potential PET-OMat, screening and relaxations of candidate slabs, 5 runs: from 3.0 min (at most 128 atoms, 1 face) to 8.8 min (at most 128 atoms, 13 faces) on 16 vCPUs, summing to 24 min.", "r²SCAN+rVV10 relaxation in a fixed cell, 7 runs (cell with vacuum): from 2.0 min (64 atoms, 4 k-points, 9 steps) to 9.5 min (192 atoms, 4 k-points, 11 steps) on 16 vCPUs, summing to 32 min.", "r²SCAN+rVV10 single point, 26 runs: from 10 s (32 atoms, 12 k-points) to 8.8 min (96 atoms, 24 k-points, cell with vacuum) on 16 vCPUs, summing to 61 min.", "r²SCAN+rVV10 single point with band energies, 5 runs: from 14 s (32 atoms, 18 k-points, bands at 1 k-point) to 10 min (192 atoms, 4 k-points, bands at 10 k-points, cell with vacuum) on 16 vCPUs (Intel Xeon), summing to 19 min.", "HSE06 single point with band energies (32 atoms, 8 k-points, bands at 3 k-points): 43 s on 32 vCPUs (Intel Xeon).", "HSE06 single point, 3 runs (cell with vacuum): from 5.2 min (96 atoms, 2 k-points) to 23 min (96 atoms, 4 k-points) on 16 vCPUs (Intel Xeon), summing to 41 min.", "Together these used 48 vCPU-hours.", "These runs were for 8 cuts of its faces together."]}}